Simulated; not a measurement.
{"formula": "Y3PdZn8", "space_group": "R3m", "property": "orbital make-up of the electronic states", "method": {"name": "r²SCAN, with Löwdin's projections of the states", "program": "our DFT code", "known_error": "In our tests on 61 crystals, our DFT code and VASP agreed within 0.05 eV on a centre and 1 point on a share nine times in ten, but another choice of orbitals often changes a share by 10 to 60% of itself, and typically moves a centre by 0.1 eV, or by 0.3 for an early metal's d and 0.7 for a metal's p."}, "notes": ["Our DFT code projects the states on free atoms' orbitals, made orthogonal by Löwdin's method, and our own script averages over energy, so counts and shares are approximate.", "A shell's centre is the mean energy of the middle 80% of its filled states, over all its element's atoms, and its marks are the means around their 10% and 90% points. Its count includes its share of the bonds, so a formally empty shell has one too.", "In our tests against measurement (in arXiv:1505.05245 and arXiv:2007.11150), r²SCAN put the d states of Zn and Cd 1.6 to 3.2 eV too high.", "Energies are from the Fermi level, and states are counted down to −12 eV, or −17 for Y 4d and Zn 3d. A shell may have gaps between its marks, so its centre is a mean and needn't be a level. Weight in a distant band can pull a mark far out, and the centre too.", "Densities of states are of both spins, and are converged to about 5%, except beside narrow peaks and in dips. Those at the Fermi level are averaged over about 0.1 eV, so beside a steep edge they take in its tail.", "The d shell of Y is wide enough to take in part of the neighbours' states, so its weight in the filled states and at the Fermi level can be too high."], "caution": "Some of these results are doubtful; see the notes after them.", "values": {"filled_shells": {"Y 4d": {"electrons_per_atom": 2.7, "centre_eV": -2.08, "lower_mark_eV": -6.2, "upper_mark_eV": -0.3}, "Pd 4d": {"electrons_per_atom": 9.4, "centre_eV": -2.99, "lower_mark_eV": -3.8, "upper_mark_eV": -2.1}, "Zn 3d": {"electrons_per_atom": 10.0, "centre_eV": -7.53, "lower_mark_eV": -8.1, "upper_mark_eV": -7.0}}, "states_at_the_fermi_level_per_eV_per_atom": 0.43, "mean_states_per_eV_per_atom_in_ranges_from_the_fermi_level": {"−1.5 to 0 eV": 0.45, "−0.3 to 0 eV": 0.43, "0 to 0.3 eV": 0.44, "0 to 1.5 eV": 0.47}, "shares_at_the_fermi_level_percent": {"Y 4d": 54, "Pd 4d": 3, "Zn 3d": 2, "the rest": 41}, "states_at_the_fermi_level_per_eV_per_atom_of_its_element": {"Y 4d": 0.93, "Pd 4d": 0.17, "Zn 3d": 0.011}}, "structure": {"cell": {"a": 5.252, "c": 26.507}, "sites": [["Y", "3a", 0, 0, 0], ["Y", "3a", 0, 0, 0.1265], ["Y", "3a", 0, 0, 0.5134], ["Pd", "3a", 0, 0, 0.6239], ["Zn", "3a", 0, 0, 0.3155], ["Zn", "3a", 0, 0, 0.8189], ["Zn", "9b", 0.167, 0.833, 0.9021], ["Zn", "9b", 0.1672, 0.8328, 0.3984]], "relaxed_in": "r²SCAN", "starting_structure": "a calculated one from the Alexandria database"}, "ground_state": {"method": "r²SCAN", "program": "our DFT code", "energy_above_hull_meV_per_atom": 79, "magnetic_order": "none"}, "notes_on_the_results": {"notes": ["Within 1.5 eV of the Fermi level the density of states, per eV and atom and averaged over about 0.1 eV, is highest (0.69) at +0.75 eV. It stays above half of that from +0.48 to +1.38 eV. Within 1.5 eV of the Fermi level it is lowest (0.28) at the upper end of that range.", "The rest of the states lies in shells that aren't named, such as most elements' outer s, or in no orbital, as between the atoms. At the Fermi level it is so large that the named shells are a poor description. Most metals' empty p shells aren't projected on, so their neighbours' counts and shares take in part of that weight."]}, "run_times": {"this_property": ["Our DFT code, r²SCAN single point with density of states (12 atoms, 8×8×8 k-mesh, 15×15×15 k-mesh for the density of states): 56 s on 16 vCPUs (AMD EPYC)."]}}